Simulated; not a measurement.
{"formula": "CoSi", "space_group": "P2_13", "property": "the elastic constants, and the bulk, shear and Young's moduli", "method": {"name": "small strains, starting from the crystal as relaxed in RPBE", "program": "our DFT code", "run_in": "RPBE", "as_run": ["Our DFT code strained the relaxed crystal, in RPBE."], "in_general": "The cell is strained slightly along each independent direction, its atoms are relaxed, and the elastic constants are read from the stresses, in the ground state's own method and magnetic order. The moduli are Hill's means for a dense polycrystal at 0 K. They say how a perfect crystal gives at first, and nothing of when it yields or breaks. Our DFT code, VASP or ABINIT gives the forces and stresses, and our own scripts fit the constants to them. Outside our DFT code they also relax the atoms, and they correct VASP's stress for its cutoff."}, "notes": ["Our DFT code strained the relaxed crystal, in RPBE."], "values": {"bulk_modulus_in_GPa": 208, "shear_modulus_in_GPa": 111, "Young's_modulus_in_GPa": 283}, "structure": {"cell": {"a": 4.458}, "sites": [["Co", "4a", 0.1051, 0.1051, 0.1051], ["Si", "4a", 0.4067, 0.4067, 0.4067]], "relaxed_in": "RPBE", "starting_structure": "a measured one from the Crystallography Open Database"}, "notes_on_the_results": {"notes": ["Elastic constants in GPa (atoms relaxed under strains of about 2%): C₁₁ = 348, C₁₂ = 139, C₄₄ = 116.", "A polycrystal, by Hill's mean: bulk modulus 208 GPa, shear modulus 111 GPa, Young's modulus 283 GPa, Poisson's ratio 0.27."]}, "run_times": {"this_calculation": ["Our DFT code, RPBE relaxation in a fixed cell for the elastic constants, 2 runs (8 atoms, 15×15×15 k-mesh, 4 steps): 90 s to 2.0 min each on 16 vCPUs (AMD EPYC)."]}}